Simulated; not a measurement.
{"formula": "Ti2Br3Cl3", "space_group": "Pm", "property": "orbital make-up of the electronic states", "method": {"name": "r²SCAN+U+rVV10 (U = 1.4 eV on Ti), with Löwdin's projections of the states", "program": "our DFT code", "known_error": "In our tests on eleven compounds of Cr to Ni, VASP's U, which acts on other orbitals than our DFT code's, gave the d states 1 to 9 points more of the valence edge, in one made the lowest empty state another band's, and moved the d states' centre up by up to 0.4 eV and the anion's p down by up to 0.6 in the five where those were compared, while another choice of orbitals often changes a share by 10 to 60% of itself."}, "notes": ["Our DFT code projects the states on free atoms' orbitals, made orthogonal by Löwdin's method, and our own script averages over energy, so counts and shares are approximate.", "A shell's centre is the mean energy of the middle 80% of its filled states, over all its element's atoms, and its marks are the means around their 10% and 90% points. Its count includes its share of the bonds, so a formally empty shell has one too.", "Energies are from the valence-band top, and states are counted down to −17 eV. A shell may have gaps between its marks, so its centre is a mean and needn't be a level. Weight in a distant band can pull a mark far out, and the centre too.", "The U lowers the filled states of the shell that it acts on and raises the empty ones, so these figures depend on its size.", "The shares of the highest filled and the lowest empty state are means over any states that are degenerate with them. Those within 0.3 eV can differ, since a flatter band nearby can outweigh that state.", "The rest of the states lies in shells that aren't named, such as most elements' outer s, or in no orbital, as between the atoms. Most metals' empty p shells aren't projected on, so their neighbours' counts and shares take in part of that weight.", "These states are calculated without spin–orbit coupling, which would split Br 4p.", "The remaining notes are on the crystal's structure and ground state.", "In our tests on five chlorides and bromides, the gap in r²SCAN with a U was up to 1.5 eV too narrow.", "r²SCAN+U+rVV10 can choose the wrong magnetic order, or give one to a crystal that really has none.", "A U can give moments to a compound with one d electron that really has none, as it does the metal SrVO₃, and VO₂, whose ions really pair."], "caution": "The crystal's structure or ground state is in some doubt; see the notes after the results.", "structure": {"cell": {"a": 6.317, "b": 6.028, "c": 6.444, "beta": 118.72}, "sites": [["Ti", "2c", 0, 0.2516, 0], ["Br", "1a", 0.0134, 0, 0.6836], ["Br", "1a", 0.3256, 0, 0.3173], ["Br", "1b", 0.6725, 0.5, 0.6811], ["Cl", "1a", 0.7027, 0, 0.0064], ["Cl", "1b", 0.3009, 0.5, -0.0026], ["Cl", "1b", 0.9877, 0.5, 0.2925]], "relaxed_in": "r²SCAN+U+rVV10 (U = 1.4 eV on Ti)", "starting_structure": "a calculated one from the Open Quantum Materials Database"}, "values": {"filled_shells": {"Ti 3d": {"electrons_per_atom": 2.5, "centre_eV": -2.59, "lower_mark_eV": null, "upper_mark_eV": -0.2}, "Br 4p": {"electrons_per_atom": 5.3, "centre_eV": -2.63, "lower_mark_eV": -4.2, "upper_mark_eV": -1.4}, "Cl 3p": {"electrons_per_atom": 5.4, "centre_eV": -3.43, "lower_mark_eV": -4.6, "upper_mark_eV": -1.9}}, "shares_within_0.3_eV_of_the_valence_band_top_percent": {"Ti 3d": 71, "Br 4p": 16, "Cl 3p": 11, "the rest": 1}, "shares_within_0.3_eV_of_the_conduction_band_bottom_percent": {"Ti 3d": 86, "Br 4p": 7, "Cl 3p": 6, "the rest": 2}, "shares_of_the_highest_filled_state_percent": {"Ti 3d": 71, "Br 4p": 17, "Cl 3p": 12, "the rest": 1}, "shares_of_the_lowest_empty_state_percent": {"Ti 3d": 87, "Cl 3p": 7, "Br 4p": 4, "the rest": 2}}, "ground_state": {"method": "r²SCAN+U+rVV10", "program": "our DFT code", "energy_above_hull_meV_per_atom": 28, "magnetic_order": "antiferromagnetic"}, "notes_on_the_results": {"notes": ["Part of Ti 3d lies far down, among the s bands, which pull its lower mark down to −7.0 eV, so that isn't given as a value.", "The remaining notes are on the crystal's structure and ground state.", "The electrons with a U may settle in several states, and this is the lowest that a search found in this cell."]}, "run_times": {"this_property": ["Our DFT code, r²SCAN+U+rVV10 single point with density of states (16 atoms, 48 k-points, 405-point k-mesh for the density of states, spin-polarised): 45 s on 16 vCPUs (AMD EPYC)."]}}